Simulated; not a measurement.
{"property": "XPS core-level shifts at a defect", "host": "rock-salt MgO", "formula": "MgO", "space_group": "Fm-3m", "defect": "vanadium (V, which isn't a vacancy) on a site of Mg", "symbol": "V_Mg(+3)", "charge": 3, "series": ["Core-level shifts of the host's atoms around a guest on a site of Mg in rock-salt MgO"], "method": "Every value is calculated by DFT, and not measured, in the plane-wave PAW program VASP 6.6.1. The cell has 160 sites, on a lattice from r²SCAN in our DFT code, with one mean-value k-point, a cutoff of 410 eV and the PAW files Mg_GW, O and V_sv. The start is the lowest state of this charge in an earlier search of many sites, shapes and spins, in r²SCAN and HSE06. Its relaxation is in the meta-GGA r²SCAN, as a closed shell. That state's bonds, charges and core levels are used to choose at most three atoms, within 5.5 Å of the defect. On that structure, r²SCAN, the screened hybrid HSE06 and the GGA PBEsol give each one's binding energy as the difference of two total energies (ΔSCF), without and with a whole core hole. Its electron leaves the cell, the valence electrons relax, and the atoms and the other core electrons are held. The hole has no spin, and there is no spin–orbit coupling. Such an energy holds a constant of the PAW file, so only its shift is given, from a reference in the same supercell. Our own code aligns each cell with the perfect one by its far atoms' core levels, and takes out the potential of a charged defect's images, as Kumagai and Oba's point charges (Phys. Rev. B 89, 195205) in the crystal's calculated static permittivity. Bader charges are from critic2, with the smooth valence density summed in the whole density's basins, so they can differ from all-electron ones. The warm-ups start from neutral atoms' density, which in a charged cell draws a harmless warning from VASP's mixer (BRMIX).", "definitions": "A positive shift is to a higher binding energy. It's that between two peaks of one sample, with one Fermi level, in the limit of few defects. A defect that moves the Fermi level also moves all the peaks together, which isn't counted. A charged defect's own potential is counted, with no screening by free carriers or by a nearby defect of the other sign. The initial-state part is from the Kohn–Sham core level in the ground state, and the screening part is the rest, which is negative where the electrons screen the hole better than at the reference. The final state is the one that an SCF with a closed shell reached, and there are no satellites, widths or intensities. Few atoms lie beside a dilute defect, so a shift doesn't show that its peak could be seen. A small v is a vacancy.", "lab_check": "This method missed its lab check, whose mark was a mean miss of 25%. On 36 shifts of a host's atom with one or two known bonds changed, r²SCAN's mean miss was 0.63 eV, or 56% of the measured shifts' mean size (59% in HSE06 and 52% in PBEsol). Of the 34 that were measured at 0.3 eV or more, it gave 33 the right sign and 1 almost no shift, but it gave the smaller shift of Si–H in silicon the wrong sign. All are lines of O, C, Si, Ge or As, so no metal's line was checked, and none was measured at a lone defect in a bulk crystal. They are of the same bond at a surface, at an interface or in a film, where its strain, screening and charge differ. Our shift was too large in 13 of the 14 where our defect was charged (mostly O–H), and too small in 15 of the 22 where it was neutral. On 6 shifts between two forms of a guest, mostly in heavily doped or implanted samples, r²SCAN's mean miss was 2.55 eV (89%), with every sign right. Most of that miss is from two shifts in SiO₂ between forms of opposite charge, which it made about 2.5 times too large.", "known_error": "In our tests in r²SCAN, a cell about twice as large moved 35 shifts at 16 charged defects by a mean 0.02 eV (1.5% of their mean size) and at most 0.08, and 12 shifts at 6 neutral ones by a mean 0.04 eV (6%) and at most 0.15, at a deep defect in silicon. A cutoff of 600 eV with harder PAW files for the light elements moved 20 shifts by a mean 0.01 eV (0.7%). Like atoms' core levels in the perfect cells differ by up to 0.04 eV, and mostly by under 0.01, so a shift of under 0.1 eV means little. Searching 47 defects again, with three times the random moves, found a state that was over 0.1 eV lower at 5 of their 154 stable charges (3%), all in oxides.", "notes": ["V's own line isn't given, as this defect is the reference for V's other forms in this crystal.", "In our test on one pair of gas molecules, the frozen core of this PAW file for Mg made the Mg 2p shift 13% larger than all-electron ΔSCF's in PySCF."], "lines": [{"line": "O 1s", "atom": "O2", "which": "the O whose bonds the defect changes most, or one of several such, which is on or near a site of its own, 1.9 Å from the nearest part of the defect", "neighbours_in_r²SCAN": "1 V at 1.90 Å and 5 Mg at 2.16 to 2.40 Å", "Bader_charge_in_r²SCAN_e": -1.41, "against": "the line of O in the perfect crystal", "note": "With the hole the far atoms feel only part of the charge that they do of a hole in the perfect crystal (73% in PBEsol). So some charge may have fallen towards that hole, or another final state may lie close by, and this shift is less sure.", "shift_eV": {"r²SCAN": 1.9, "HSE06": 2.04, "PBEsol": 1.8}, "agreement_between_methods": "The three methods agree on the sign. They span 0.24 eV, or 13% of their mean size.", "parts_in_r²SCAN_eV": {"initial_state": 2.78, "screening": -0.88}, "alignment_and_images_included_in_r²SCAN_eV": 1.1, "reference_sites_in_r²SCAN": [{"neighbours": "6 Mg at 2.10 Å", "Bader_charge_e": -1.67}]}, {"line": "Mg 2p", "atom": "Mg9", "which": "of the Mg at and around the defect, the one with the largest initial-state shift, which is on or near a site of its own, 3.0 Å from the nearest part of the defect", "neighbours_in_r²SCAN": "6 O at 2.04 to 2.16 Å", "Bader_charge_in_r²SCAN_e": 1.67, "against": "the line of Mg in the perfect crystal", "shift_eV": {"r²SCAN": 1.21, "HSE06": 1.23, "PBEsol": 1.17}, "agreement_between_methods": "The three methods agree on the sign. They span 0.06 eV, or 5% of their mean size.", "parts_in_r²SCAN_eV": {"initial_state": 1.26, "screening": -0.05}, "alignment_and_images_included_in_r²SCAN_eV": 1.07, "reference_sites_in_r²SCAN": [{"neighbours": "6 O at 2.10 Å", "Bader_charge_e": 1.67}]}], "structure_in_r²SCAN": {"shape": "One V lies on a 6-fold site of Mg, with 6 O at 1.90 to 1.91 Å.", "largest_force_eV_per_Å": 0.03, "triplet_above_the_closed_shell_at_this_structure_and_k_point_eV": 1.8, "nearest_and_most_shifted_atoms": {"columns": "atom, x, y and z (Å from the defect's middle), Bader charge (e), and initial-state shift (eV; Mg 2p and O 1s) from its own site in the perfect crystal, or for one of the defect's own atoms from its reference", "rows": ["V1 0.000 0.000 0.000 +2.30 –", "O2 0.001 0.000 -1.902 -1.41 +2.78", "O3 1.905 0.000 0.003 -1.41 +2.76", "O4 -1.906 0.000 0.003 -1.41 +2.76", "O5 0.000 -1.906 0.003 -1.41 +2.76", "O6 0.000 1.907 0.003 -1.41 +2.76", "O7 0.001 0.000 1.910 -1.41 +2.75", "Mg8 -2.149 0.000 -2.145 +1.67 +1.25", "Mg9 2.149 0.000 -2.147 +1.67 +1.26", "Mg10 -2.146 0.000 2.151 +1.67 +1.25", "Mg11 2.148 0.000 2.150 +1.67 +1.25", "Mg12 0.001 -2.152 -2.147 +1.67 +1.25", "Mg13 0.001 2.153 -2.147 +1.67 +1.25", "Mg14 -2.149 -2.151 0.002 +1.67 +1.25", "Mg15 -2.149 2.151 0.002 +1.67 +1.25", "Mg16 2.150 -2.151 0.003 +1.67 +1.25"]}, "primitive_cell_Å": ["2.1019 -2.1019 0.0000", "-2.1019 0.0000 -2.1019", "2.1019 2.1019 0.0000"], "supercell_matrix": [[1, 4, 5], [-1, -2, 3], [3, -2, -1]], "nearest_image_Å": 12.6}, "run_times": ["r²SCAN relaxation in VASP, with core levels and a triplet's single point (160 atoms): 465 s on 16 vCPUs (AMD EPYC).", "r²SCAN relaxation of the perfect cell in VASP, with core levels and Bader charges (160 atoms): 262 s on 16 vCPUs (AMD EPYC).", "r²SCAN single point in VASP, and its Bader charges in critic2, 2 runs (160 atoms): 179 to 300 s each on 16 vCPUs (AMD EPYC).", "r²SCAN single points without a core hole and with each, in VASP, from a semilocal warm-up, 3 runs (160 atoms): 244 to 919 s each on 16 vCPUs (AMD EPYC, Intel Xeon).", "HSE06 single point without a core hole, in VASP, from a semilocal warm-up, 2 runs (160 atoms): 462 to 641 s each on 16 vCPUs (AMD EPYC).", "HSE06 single point with a core hole, in VASP, from a semilocal warm-up, 4 runs (160 atoms): 546 to 1,571 s each on 16 vCPUs (AMD EPYC).", "PBEsol single points without a core hole and with each, in VASP, from a semilocal warm-up, 3 runs (160 atoms): 115 to 433 s each on 16 vCPUs (AMD EPYC).", "PBEsol single point without a core hole, in VASP, from a semilocal warm-up (160 atoms): 59 s on 16 vCPUs (AMD EPYC)."]}